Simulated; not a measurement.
{"formula": "NH4Al(BH4)4", "space_group": "Fddd", "property": "phonon spectrum", "method": {"name": "harmonic phonons by finite displacements in r²SCAN+rVV10", "program": "The DFT code for the forces and phonopy 4.13 for the interpolation, with our own scripts for the force constants and sums", "known_error": "In our tests of r²SCAN on insulators without moments, the highest optical frequency at Γ, without any longitudinal shift, was typically 1.3% from the measured one (91 crystals) and the entropy at 298 K 1.2% (62), with nine in ten within about 6 and 4%, but one soft polar mode was 30% too low."}, "notes": ["The force constants are from frozen waves at 5 distinct wavevectors, on a superlattice that is at least 14 Å across.", "The LO–TO splitting is from Born charges and ε∞ found by perturbation theory with r²SCAN.", "The optical frequencies at Γ are without the shift of the longitudinal modes.", "The sums over the modes are given whether or not the crystal survives to each temperature, and leave out anharmonicity and thermal expansion.", "The low modes, which move whole molecules or free atoms against one another, weren't tested against measurement.", "An instability between the calculated wavevectors could be missed, as could a weak one to a uniform strain.", "The Debye temperature is that of a Debye spectrum with the same mean frequency, and can lie far from the usual one, which rests on the sound waves.", "The dispersion's lines are in the reciprocal axes of the conventional cell, and run from Γ up to the wave that doubles the primitive cell. A point with * is interpolated, which is least sure for the lowest branches, and can make a real mode imaginary. At ζ = 0 the longitudinal modes have their shift for that direction. Only the lowest and the highest modes are listed, and … stands for the rest.", "Wavevectors q are in the reciprocal axes of the conventional cell.", "The remaining notes are on the crystal's structure and ground state.", "In a crystal of molecules, the gap in r²SCAN+rVV10 was typically 35 to 45% narrower than by G₀W₀ in our tests."], "caution": "Some of these results are doubtful; see the notes after them.", "structure": {"origin_choice": 2, "cell": {"a": 9.834, "b": 11.232, "c": 15.732}, "sites": [["N", "8a", 0.125, 0.125, 0.125], ["H", "32h", 0.0207, 0.0464, 0.7927], ["H", "32h", 0.0132, 0.3405, 0.7987], ["H", "32h", 0.0549, -0.0095, 0.676], ["H", "32h", 0.0655, 0.0716, 0.1628], ["H", "32h", 0.1352, 0.2708, 0.9561], ["Al", "8b", 0.125, 0.125, 0.625], ["B", "32h", 0.0211, 0.3031, 0.9708]], "relaxed_in": "r²SCAN+rVV10", "starting_structure": "a measured one from the Crystallography Open Database"}, "values": {"has_imaginary_modes": null, "highest_frequency_cm-1": 3345, "optical_frequencies_at_gamma_cm-1": [50, 59, 71, 76, 87, 94, 114, 118, 123, 143, 147, 158, 166, 168, 180, 190, 196, 222, 226, 233, 233, 234, 243, 248, 251, 253, 257, 259, 268, 272, 277, 315, 320, 320, 326, 356, 356, 364, 367, 404, 412, 438, 441, 471, 477, 480, 483, 485, 491, 510, 510, 518, 526, 531, 534, 638, 644, 651, 662, 665, 666, 700, 705, 992, 994, 998, 1002, 1004, 1005, 1006, 1010, 1154, 1158, 1158, 1158, 1159, 1159, 1160, 1163, 1179, 1186, 1187, 1188, 1189, 1190, 1191, 1192, 1261, 1262, 1265, 1266, 1268, 1271, 1298, 1298, 1418, 1420, 1433, 1435, 1444, 1444, 1447, 1457, 1460, 1464, 1465, 1467, 1467, 1477, 1688, 1697, 1723, 1725, 2228, 2229, 2229, 2231, 2276, 2277, 2301, 2306, 2323, 2323, 2325, 2325, 2330, 2332, 2371, 2376, 2479, 2483, 2484, 2484, 2485, 2486, 2499, 2502, 2554, 2558, 2559, 2563, 2565, 2567, 2570, 2571, 3259, 3260, 3315, 3318, 3322, 3322, 3323, 3324], "highest_longitudinal_frequency_at_gamma_cm-1": 3345, "frequencies_at_zone_boundary_cm-1": {"q = (1, 0, 0)": [36, 36, 80, 80, 85, 85, 96, 96, 100, 100, 114, 114, 119, 119, 164, 164, 176, 176, 181, 181, 228, 228, 235, 235, 241, 241, 248, 248, 249, 249, 260, 260, 268, 268, 325, 325, 328, 328, 358, 358, 364, 364, 405, 405, 440, 440, 477, 477, 481, 481, 489, 489, 519, 519, 523, 523, 531, 531, 641, 641, 655, 655, 667, 667, 703, 703, 992, 992, 1000, 1000, 1006, 1006, 1009, 1009, 1156, 1156, 1159, 1159, 1160, 1160, 1161, 1161, 1180, 1180, 1187, 1187, 1192, 1192, 1194, 1194, 1262, 1262, 1265, 1265, 1270, 1270, 1298, 1298, 1427, 1427, 1435, 1435, 1442, 1442, 1448, 1448, 1459, 1459, 1468, 1468, 1476, 1476, 1694, 1694, 1724, 1724, 2230, 2230, 2231, 2231, 2277, 2277, 2304, 2304, 2323, 2323, 2324, 2324, 2332, 2332, 2375, 2375, 2482, 2482, 2485, 2485, 2490, 2490, 2497, 2497, 2559, 2559, 2562, 2562, 2566, 2566, 2569, 2569, 3259, 3259, 3319, 3319, 3325, 3325, 3325, 3325], "q = (0, 0, 1)": [44, 44, 63, 63, 70, 70, 81, 81, 119, 119, 124, 124, 139, 139, 157, 157, 175, 175, 196, 196, 205, 205, 240, 240, 240, 240, 250, 250, 257, 257, 267, 267, 280, 280, 318, 318, 322, 322, 357, 357, 363, 363, 406, 406, 438, 438, 477, 477, 485, 485, 490, 490, 515, 515, 529, 529, 541, 541, 641, 641, 656, 656, 665, 665, 703, 703, 992, 992, 1001, 1001, 1004, 1004, 1008, 1008, 1155, 1155, 1158, 1158, 1161, 1161, 1163, 1163, 1183, 1183, 1189, 1189, 1189, 1189, 1192, 1192, 1262, 1262, 1265, 1265, 1269, 1269, 1298, 1298, 1417, 1417, 1440, 1440, 1447, 1447, 1447, 1447, 1464, 1464, 1465, 1465, 1474, 1474, 1693, 1693, 1724, 1724, 2229, 2229, 2236, 2236, 2276, 2276, 2304, 2304, 2323, 2323, 2326, 2326, 2331, 2331, 2374, 2374, 2481, 2481, 2485, 2485, 2491, 2491, 2501, 2501, 2556, 2556, 2565, 2565, 2568, 2568, 2569, 2569, 3259, 3259, 3314, 3314, 3324, 3324, 3335, 3335], "q = (1/2, 1/2, 1/2)": [46, 55, 55, 69, 73, 75, 85, 85, 103, 108, 121, 122, 130, 135, 162, 162, 173, 177, 185, 190, 216, 221, 237, 238, 240, 245, 247, 250, 254, 257, 263, 268, 273, 275, 315, 316, 326, 328, 355, 358, 364, 366, 406, 406, 438, 445, 476, 476, 480, 482, 490, 490, 512, 516, 525, 528, 531, 535, 639, 642, 653, 659, 665, 666, 702, 704, 992, 993, 1000, 1000, 1004, 1006, 1009, 1009, 1155, 1157, 1158, 1158, 1160, 1160, 1162, 1163, 1180, 1184, 1187, 1187, 1190, 1190, 1193, 1194, 1262, 1262, 1265, 1265, 1268, 1270, 1298, 1298, 1419, 1424, 1436, 1438, 1443, 1446, 1450, 1450, 1459, 1463, 1465, 1466, 1473, 1479, 1690, 1694, 1724, 1724, 2229, 2229, 2231, 2235, 2276, 2278, 2303, 2305, 2323, 2323, 2325, 2325, 2331, 2332, 2374, 2375, 2482, 2482, 2484, 2484, 2487, 2490, 2498, 2499, 2556, 2560, 2561, 2564, 2566, 2567, 2568, 2570, 3259, 3259, 3316, 3318, 3322, 3322, 3325, 3338], "q = (0, 1, 0)": [63, 63, 73, 73, 86, 86, 91, 91, 106, 106, 116, 116, 135, 135, 142, 142, 171, 171, 188, 188, 223, 223, 226, 226, 245, 245, 249, 249, 256, 256, 266, 266, 278, 278, 309, 309, 332, 332, 356, 356, 366, 366, 405, 405, 452, 452, 474, 474, 482, 482, 490, 490, 516, 516, 520, 520, 531, 531, 641, 641, 656, 656, 665, 665, 704, 704, 992, 992, 1000, 1000, 1005, 1005, 1009, 1009, 1157, 1157, 1158, 1158, 1161, 1161, 1162, 1162, 1180, 1180, 1186, 1186, 1190, 1190, 1195, 1195, 1262, 1262, 1265, 1265, 1270, 1270, 1298, 1298, 1420, 1420, 1438, 1438, 1443, 1443, 1451, 1451, 1460, 1460, 1464, 1464, 1478, 1478, 1693, 1693, 1724, 1724, 2229, 2229, 2230, 2230, 2278, 2278, 2304, 2304, 2323, 2323, 2324, 2324, 2332, 2332, 2377, 2377, 2484, 2484, 2485, 2485, 2488, 2488, 2497, 2497, 2556, 2556, 2564, 2564, 2564, 2564, 2570, 2570, 3258, 3258, 3317, 3317, 3322, 3322, 3334, 3334]}, "dispersion_cm-1": {"(ζ, 0, 0)": {"ζ = 0": [0, 0, 0, 58, 59, 71, 76, 87, 94, 115, 118, 123, 147, 152, 158, 166, 168, "…", 3321, 3322, 3323, 3324, 3329], "ζ = 1/2*": [42, 49, 63, 71, 72, 79, 80, 81, 96, 96, 109, 126, 135, 138, 159, "…", 3320, 3321, 3324, 3325, 3329], "ζ = 1": [36, 36, 80, 80, 85, 85, 96, 96, 100, 100, 114, 114, 119, 119, 164, 164, 176, 176, 181, 181, 228, 228, 235, 235, 241, 241, 248, 248, 249, 249, "…", 2569, 2569, 3259, 3259, 3319, 3319, 3325, 3325, 3325, 3325]}, "(0, ζ, 0)": {"ζ = 0": [0, 0, 0, 50, 59, 71, 76, 87, 94, 115, 118, 123, 143, 147, 158, 166, 180, "…", 3318, 3321, 3322, 3324, 3345], "ζ = 1/2*": [29, 33, 53, 73, 73, 75, 78, 89, 98, 110, 119, 121, 141, 143, 154, "…", 3319, 3322, 3322, 3325, 3342], "ζ = 1": [63, 63, 73, 73, 86, 86, 91, 91, 106, 106, 116, 116, 135, 135, 142, 142, 171, 171, 188, 188, 223, 223, 226, 226, 245, 245, 249, 249, 256, 256, "…", 2570, 2570, 3258, 3258, 3317, 3317, 3322, 3322, 3334, 3334]}, "(0, 0, ζ)": {"ζ = 0": [0, 0, 0, 50, 59, 71, 76, 87, 94, 115, 118, 129, 143, 147, 158, 166, 168, "…", 3318, 3321, 3323, 3324, 3344], "ζ = 1/2*": [30, 30, 51, 54, 62, 73, 77, 87, 103, 117, 117, 126, 138, 144, 158, "…", 3316, 3323, 3324, 3327, 3341], "ζ = 1": [44, 44, 63, 63, 70, 70, 81, 81, 119, 119, 124, 124, 139, 139, 157, 157, 175, 175, 196, 196, 205, 205, 240, 240, 240, 240, 250, 250, 257, 257, "…", 2569, 2569, 3259, 3259, 3314, 3314, 3324, 3324, 3335, 3335]}}, "density_of_states": {"bin_width_cm-1": 200, "percent_of_modes": [13, 14, 10, 5, 2, 13, 5, 9, 3, 0, 0, 10, 10, 0, 0, 0, 5]}, "mean_frequency_cm-1": 1214, "mean_frequency_by_element_cm-1": {"N": 601, "H": 1417, "Al": 311, "B": 580}, "debye_temperature_of_the_mean_frequency_K": 2329, "widest_gap_cm-1": 687, "branch_groups": [{"branches": 34, "range_cm-1": [0, 280], "kinetic_energy_percent": {"H": 42, "B": 36, "N": 13}}, {"branches": 4, "range_cm-1": [308, 332], "kinetic_energy_percent": {"H": 72, "B": 18}}, {"branches": 4, "range_cm-1": [355, 368], "kinetic_energy_percent": {"H": 93}}, {"branches": 2, "range_cm-1": [404, 412], "kinetic_energy_percent": {"H": 92}}, {"branches": 8, "range_cm-1": [436, 491], "kinetic_energy_percent": {"H": 54, "B": 34, "Al": 11}}, {"branches": 6, "range_cm-1": [510, 548], "kinetic_energy_percent": {"H": 43, "B": 35, "Al": 21}}, {"branches": 2, "range_cm-1": [638, 644], "kinetic_energy_percent": {"H": 88, "B": 11}}, {"branches": 4, "range_cm-1": [651, 667], "kinetic_energy_percent": {"H": 89, "B": 10}}, {"branches": 2, "range_cm-1": [700, 705], "kinetic_energy_percent": {"H": 88}}, {"branches": 8, "range_cm-1": [991, 1010], "kinetic_energy_percent": {"H": 85, "B": 15}}, {"branches": 8, "range_cm-1": [1154, 1165], "kinetic_energy_percent": {"H": 91}}, {"branches": 8, "range_cm-1": [1179, 1195], "kinetic_energy_percent": {"H": 96}}, {"branches": 6, "range_cm-1": [1261, 1271], "kinetic_energy_percent": {"H": 92}}, {"branches": 2, "range_cm-1": [1298, 1300], "kinetic_energy_percent": {"H": 91}}, {"branches": 14, "range_cm-1": [1417, 1479], "kinetic_energy_percent": {"H": 93}}, {"branches": 2, "range_cm-1": [1688, 1697], "kinetic_energy_percent": {"H": 100}}, {"branches": 2, "range_cm-1": [1723, 1725], "kinetic_energy_percent": {"H": 100}}, {"branches": 4, "range_cm-1": [2228, 2240], "kinetic_energy_percent": {"H": 95}}, {"branches": 2, "range_cm-1": [2276, 2278], "kinetic_energy_percent": {"H": 97}}, {"branches": 2, "range_cm-1": [2301, 2306], "kinetic_energy_percent": {"H": 95}}, {"branches": 6, "range_cm-1": [2323, 2333], "kinetic_energy_percent": {"H": 94}}, {"branches": 2, "range_cm-1": [2371, 2379], "kinetic_energy_percent": {"H": 91}}, {"branches": 8, "range_cm-1": [2479, 2502], "kinetic_energy_percent": {"H": 94}}, {"branches": 8, "range_cm-1": [2554, 2571], "kinetic_energy_percent": {"H": 89, "B": 11}}, {"branches": 2, "range_cm-1": [3258, 3260], "kinetic_energy_percent": {"H": 100}}, {"branches": 6, "range_cm-1": [3314, 3345], "kinetic_energy_percent": {"H": 91}}], "zero_point_energy_meV_per_atom": 225.8, "vibrational_free_energy_meV_per_atom": {"50 K": 226, "100 K": 225, "200 K": 220, "298 K": 212, "600 K": 169, "1000 K": 78}, "vibrational_entropy_J_per_K_mol_atoms": {"50 K": 0.9, "100 K": 2.7, "200 K": 6.3, "298 K": 9.5, "600 K": 17.6, "1000 K": 26.0}, "isochoric_heat_capacity_J_per_K_mol_atoms": {"50 K": 1.6, "100 K": 3.7, "200 K": 6.9, "298 K": 9.1, "600 K": 14.3, "1000 K": 18.7}, "isochoric_specific_heat_at_298_K_J_per_g_K": 2.27, "mean_on_site_force_constant_N_per_m": {"N": 1036, "H": 168, "Al": 235, "B": 510}, "rms_displacement_along_one_axis_at_298_K_Å": null, "rms_displacement_along_one_axis_at_0_K_Å": null, "rms_displacement_by_axis_at_298_K_Å": null}, "ground_state": {"method": "r²SCAN+rVV10", "program": "dft", "energy_above_hull_meV_per_atom": 6, "magnetic_order": "none"}, "notes_on_the_results": {"notes": ["The mode of 36 cm⁻¹ at the zone-boundary point q = (1, 0, 0) is within the calculation's noise of zero, and so might be imaginary.", "The zone's boundary is listed only where a wave doubles the cell. The softest mode there has 40% of its kinetic energy on B, 27% on Al, 20% on H and 13% on N.", "A mode at Γ or on the zone's boundary is too soft, beside the calculation's noise, to be sure of its frequency or that it's real, so the displacements are unsettled and may be far off, and the sums at 50 to 200 K are less sure than the rest.", "The remaining notes are on the crystal's structure and ground state.", "Its volume ends 7% smaller and its cell's b ends 11% shorter than in the measured structure from which it began. The calculation leaves out thermal and zero-point expansion."]}, "run_times": {"this_property": ["r²SCAN+rVV10 single point, 181 runs: from 5 s (52 atoms, 32 k-points) to 43 s (104 atoms, 16 k-points) on 16 vCPUs, summing to 65 min.", "r²SCAN DFPT permittivity and Born charges with their ground state (52 atoms, 3×3×3 k-mesh, further k-points of its own for the field's response): 6 s on 16 vCPUs (AMD EPYC).", "phonopy, phonon spectrum and thermal properties from given force constants (52 atoms): 19 s on 4 vCPUs (AMD EPYC).", "phonopy, phonon density of states from given force constants (52 atoms): 8 s on 4 vCPUs (AMD EPYC).", "phonopy, phonon dispersion from given force constants (52 atoms): 2 s on 4 vCPUs (AMD EPYC).", "Together these used 17 vCPU-hours."]}}